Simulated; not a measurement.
{"film": "amorphous In–Ga–Zn oxide (In:Ga:Zn = 2:1:2)", "defect": "one added O", "series": "Added O atoms in amorphous In–Ga–Zn oxide (In:Ga:Zn = 2:1:2), from site to site", "method": "Plane-wave PAW DFT in our DFT code, at the one k-point (¼, ¼, ¼) and at the film's own fixed lattice. r²SCAN found the structures, with the middle of a smooth cutoff at 330 eV in the searches and then at 540 eV. HSE06, DD-PBE0 and HISS are single points at those structures, at 510 eV. DD-PBE0 has 1/ε∞ = 0.265 of exact exchange, by the film's calculated ε∞, and HISS is a double range-separated hybrid. An even number of electrons was relaxed without spin, and then tested for a lower magnetic state in r²SCAN, but in the hybrids only at a peroxide's saddles with a narrow gap. \"HSE06, relaxed\" is no single point, but has each structure converged again in HSE06. At each charge DFT relaxed starting structures about the site. Where a first round of those gave a form of the wanted sort, with an even number of electrons, a learned potential proposed more. The lowest form of that sort was taken, which needn't be the lowest in the cell. Where hops were searched, it then settled, step by step, into any lower minimum that it reaches with its charge kept, either over less than 0.2 eV or, if that minimum is no hop away, by a way no higher than its lowest hop. The film wasn't annealed about it. At −2 the added O is an oxide ion like the rest, and is taken to be the one that is left over when all O are matched to the perfect film's sites by the least movement. At 0 two O are bonded, as a peroxide. The first starts lay within about 3.5 Å of the chosen O, and were followed wherever they relaxed to. The charge −1, which has one hole within 4.2 Å of the added O, was searched from their forms. A single hole counts as trapped if two atoms have at least 0.45 of its spin in r²SCAN, by Hirshfeld's moments. r²SCAN tends to spread a hole, and to distort the film too little about it. It may find none where a hybrid would, and the hybrids' single points may bind one too weakly. That, or a missed form, would make the correlation energy U too low. So a hole was also relaxed in HSE06 directly, with the metals pushed back from one O near the defect, and the spin set there. It began from r²SCAN's lowest minimum, or from the form with no hole, and r²SCAN's starts may include its result. In \"HSE06, relaxed\", levels and comparisons between sites take the lower of the two forms, unless that hole went over 4.2 Å away. Where it's over 0.1 eV the lower, those comparisons leave out the other methods' values that involve this charge, as a film's means always do. They leave out those values in every method where HSE06's hole didn't stay at the defect, and r²SCAN's lies over 0.2 eV above one that spread or went elsewhere. A formation energy has the Fermi level at the same method's conduction edge, counts O from ½O₂ at rest, and has Kumagai and Oba's correction for a charge's images. A level (q/q′) is the Fermi level at which those charges' lowest forms tie. Unless they say otherwise, levels are counted from the same method's conduction edge in the perfect cell, with its atoms at rest, so a positive one is in the band. The valence edge is that cell's highest filled level, and a level under it means that the holes would rather be in the band. Two charges' forms may lie at different places, and what is calculated from both then includes the energy of that move. The edges are from a 2×2×2 mesh through Γ. Electrons that spread over more than a quarter of the atoms are the band's, and give no value. Atoms' charges and spins, lengths and harmonic wavenumbers are r²SCAN's, the last with all but the defect's own atoms held. A free energy adds the ideal gases, those atoms' modes and an O₂'s spin states, less the chosen O's three modes for each O of the film that those atoms include or replace, and no other change in the film's vibrations or edges. To see whether the glass itself had relaxed, each of r²SCAN's forms was undone and relaxed, which can miss a gain. A form one hop away wasn't, and may include one. It's the end of a hop that was recorded, and others may end lower. In, Ga and Zn count as bonded to O, F or N within 2.65, 2.35 and 2.5 Å, and to Cl within 0.35 more. Two anions are bonded within 2.1 Å, or 2.3 with Cl. A metal's count of O leaves out an added O₂. Its bond to O is broken or made if it passes that length by 0.15 Å on both sides. Coordinates are in Å from the middle of the defect's anions, or from the O that has most of a lone hole, as are a form's distances to the chosen site and to other forms. The film's change leaves out any atom that is added or taken out, with its bonds.", "film's_making": "The film is modelled by 7 cubic, periodic and stoichiometric cells of 161 atoms, with no surface and no hydrogen of their own. A learned potential cooled each from a melt, at 10 K/ps from 1,900 to 700 K, at no pressure. 1 more of this film's cells was dropped for beginning to crystallise. r²SCAN relaxed the cells to zero pressure, though a cube keeps a shear stress of about 1 GPa, and aged them: it put a vacancy (neutral, and +2) or a proton at each O, or a hydride beside each metal atom, relaxed, undid that and relaxed again, and kept any form that was over 0.04 eV lower with no O–O or metal–metal bond. A wider search can still find lower ones. A sputtered or ALD film isn't made so, and its structure may differ.", "known_errors": "At 30 sites of ten such defects in three compositions, r²SCAN's search was repeated with up to twice the starts and other random shakes. Of their 55 forms, 51 kept their energy within 0.05 eV. The other four differed by 0.3 to 0.5 eV (20 to 35% of r²SCAN's mean gap), two each way, so a search can miss a lower form. In cells four times as large, relaxed again in r²SCAN at the lower cutoff and with no new search, 55 formation energies moved by 0.13 eV, and 39 levels by 0.12 (root mean squares; both about 9% of that gap). Those of charged added O, of two holes and of two trapped electrons moved by up to 0.5. At the same structures, 16 r²SCAN levels differed in VASP by 0.04 eV, and 47 formation energies by 0.08 (root mean squares; 3 and 6% of that gap). From each method's conduction edge, 27 two-electron levels of added O, and of N, F or Cl in an O's place, lay on average 0.60 eV higher in r²SCAN than in the RPA with G₀W₀'s edge, and 0.42 higher in HSE06 (20 and 14% of G₀W₀'s gap). DD-PBE0's and HISS's differed from the RPA's by 2 and 4% of it (root mean squares).", "lab_check": "No energy or level of this defect in an amorphous film was compared with a measurement, so those and their trends with composition are unchecked. We found no sound measured energy of a peroxide of In, Ga or Zn. In crystals, the enthalpies of making Li₂O₂, SrO₂ and BaO₂ from their metals' oxides and O₂ were compared with measured ones, at 298 K and with r²SCAN's harmonic modes. HSE06's were too high by 0.29 eV for each added O (a root mean square; 49% of their size), which misses our bar of 0.2 eV, DD-PBE0's by 49%, HISS's by 41% and r²SCAN's by 27%. HSE06's changes between metals were off by 17% of the measured changes, within our bar of 50%. HSE06's gap of amorphous InGaZnO₄ is 21% under measured ones, and DD-PBE0's and HISS's are 8 to 9% over.", "cell": {"atoms": "In28 Ga14 Zn28 O91", "side_Å": 12.82, "film's_density_g/cm³": 6.03}, "site": "cell 6, site 117, an O that was chosen at random, apart from its cell's others", "cell's_gap_eV": {"r²SCAN": 1.3, "HSE06": 2.38, "DD-PBE0": 3.22, "HISS": 3.32, "HSE06, relaxed": 2.44}, "calculated_static_permittivity_in_the_correction": 13.2, "charges": [{"charge": "0", "starting_structures": "48", "it_is": "a peroxide ion", "bonds": ["O–O at 1.490 Å"], "its_anions": [{"atom": "O", "its_metals_(and_how_many_O_each_has)": "Ga at 2.05 Å (5 O), In at 2.24 Å (6 O)", "Bader_charge_e": -0.7}, {"atom": "O", "its_metals_(and_how_many_O_each_has)": "Ga at 1.91 Å (4 O), In at 2.21 Å (5 O)", "Bader_charge_e": -0.73}], "from_the_chosen_site_Å": 3.23, "film's_change": {"furthest_move": "Zn by 0.70 Å", "move_over_0.5_Å": "1 Zn", "bonds_broken": "1 Zn–O", "bonds_made": "1 Zn–O"}, "atoms_within_3.5_Å_xyz": "O -0.39 -0.42 0.47; O 0.39 0.42 -0.47; Ga 0.97 1.76 0.76; In -1.08 0.40 -2.13; Ga -1.69 -1.95 0.05; In -1.16 0.26 2.47; O 0.81 1.05 2.45; O -2.52 -0.81 -1.19; O -1.80 -1.70 1.93; O -0.55 -3.04 -0.90; O -0.07 -1.15 -3.03; O -0.21 3.16 0.73; O -2.26 1.99 -1.36; Zn 1.84 -0.97 -2.76; O 3.03 -0.88 1.44", "its_own_atoms'_wavenumbers_cm⁻¹": [858, 574, 462, 295, 255, 193], "formation_energy_eV": {"r²SCAN": 0.85, "HSE06": 1.06, "DD-PBE0": 1.05, "HISS": 1.05, "HSE06, relaxed": 1.06}, "to_add_for_a_free_energy_eV": {"against": "0.2 bar of O₂"}}, {"charge": "−1", "starting_structures": "8", "its_anions": [{"atom": "O", "its_metals_(and_how_many_O_each_has)": "Ga at 2.00 Å (5 O), In at 2.24 Å (5 O), In at 2.24 Å (6 O)", "Bader_charge_e": -1.06, "spin": 0.44}], "atoms_with_at_least_0.1_of_the_hole's_spin": [{"atom": "O", "its_metals_(and_how_many_O_each_has)": "Ga at 1.85 Å (4 O), Zn at 2.02 Å (4 O), In at 2.19 Å (6 O)", "Bader_charge_e": -1.04, "spin": 0.45, "is_the_defect's_own_atom": false}, {"atom": "O", "its_metals_(and_how_many_O_each_has)": "Ga at 2.00 Å (5 O), In at 2.24 Å (5 O), In at 2.24 Å (6 O)", "Bader_charge_e": -1.06, "spin": 0.44, "from_the_first_Å": 2.27, "is_the_defect's_own_atom": true}], "from_the_chosen_site_Å": 3.51, "film's_change": {"furthest_move": "Ga by 0.72 Å", "move_over_0.5_Å": "1 Ga", "bonds_broken": "1 Ga–O", "bonds_made": "1 Ga–O"}, "atoms_within_3.5_Å_xyz": "O 0.00 0.00 0.00; Ga -0.96 -1.74 -0.19; In -0.29 0.33 2.20; In -0.17 0.57 -2.16; O 1.79 0.71 -1.19; O -1.99 -0.61 -1.45; Ga 1.83 1.75 0.33; O -1.02 -1.61 1.71; O 1.66 1.05 2.04; O -2.75 0.75 1.04; O 0.21 -2.83 -1.13; Ga -2.78 1.04 -0.73; O -1.59 2.07 -1.61; O 0.70 3.20 0.30; O 0.71 -0.99 -3.23", "formation_energy_eV": {"r²SCAN": 0.34, "HSE06": 0.58, "DD-PBE0": 0.21, "HISS": 0.18, "HSE06, relaxed": 0.55}, "of_which_the_images'_correction_in_r²SCAN_eV": 0.1, "the_hole_as_it_relaxed_in_HSE06_directly,_with_that_method's_lengths_and_spins": {"its_anions": [{"atom": "O", "its_metals_(and_how_many_O_each_has)": "Ga at 1.99 Å (5 O), In at 2.24 Å (6 O), In at 2.27 Å (5 O)", "spin": 0.46}], "atoms_with_at_least_0.1_of_the_hole's_spin": [{"atom": "O", "its_metals_(and_how_many_O_each_has)": "Ga at 1.99 Å (5 O), In at 2.24 Å (6 O), In at 2.27 Å (5 O)", "spin": 0.46, "is_the_defect's_own_atom": true}, {"atom": "O", "its_metals_(and_how_many_O_each_has)": "Ga at 1.84 Å (4 O), Zn at 2.04 Å (4 O), In at 2.18 Å (6 O)", "spin": 0.46, "from_the_first_Å": 2.23, "is_the_defect's_own_atom": false}], "from_the_chosen_site_Å": 3.51, "from_the_other_charges'_forms_Å": {"0": 0.8, "−2": 0.1}, "film's_change": {"furthest_move": "Ga by 0.74 Å", "move_over_0.5_Å": "1 Ga and 1 O", "bonds_broken": "1 In–O and 1 Ga–O", "bonds_made": "1 Ga–O"}, "formation_energy_eV": {"HSE06, relaxed": 0.55}}}, {"charge": "−2", "starting_structures": "39", "it_is": "an oxide ion", "its_anions": [{"atom": "O", "its_metals_(and_how_many_O_each_has)": "Ga at 1.90 Å (5 O), In at 2.13 Å (5 O), In at 2.17 Å (6 O)", "Bader_charge_e": -1.32}], "from_the_chosen_site_Å": 3.59, "film's_change": {"furthest_move": "O by 0.80 Å", "move_over_0.5_Å": "2 O and 1 Ga", "bonds_broken": "1 In–O and 1 Ga–O", "bonds_made": "1 Ga–O"}, "atoms_within_3.5_Å_xyz": "O 0.00 0.00 0.00; Ga -0.88 -1.67 -0.21; In -0.16 0.32 2.10; In 0.06 0.61 -2.08; O -1.91 -0.62 -1.55; O -0.92 -1.64 1.72; Ga 1.95 1.71 0.20; O 2.07 0.97 -1.43; O 1.79 1.03 1.93; Ga -2.67 0.99 -0.81; O -2.75 0.76 0.97; O -1.49 2.07 -1.63; O 0.28 -2.81 -1.15; O 0.81 3.19 0.24", "its_own_atoms'_wavenumbers_cm⁻¹": [560, 508, 262], "highest_filled_Kohn–Sham_level,_where_it's_over_the_valence_edge_and_lies_at_the_defect,_from_the_conduction_edge_eV": {"r²SCAN": -0.69, "HSE06": -1.73, "DD-PBE0": -2.56, "HISS": -2.64, "HSE06, relaxed": -1.8}, "formation_energy_eV": {"r²SCAN": -0.19, "HSE06": -0.35, "DD-PBE0": -1.09, "HISS": -1.32, "HSE06, relaxed": -0.41}, "of_which_the_images'_correction_in_r²SCAN_eV": 0.45, "to_add_for_a_free_energy_eV": {"against": "0.2 bar of O₂", "100 °C": 0.39}}], "between_the_charges'_forms_in_r²SCAN_Å": {"0 and −1": 0.9, "0 and −2": 1.0, "−1 and −2": 0.1}, "levels_from_the_conduction_edge_eV": {"(0/−2)": {"r²SCAN": -0.52, "HSE06": -0.7, "DD-PBE0": -1.07, "HISS": -1.18, "HSE06, relaxed": -0.73}, "(0/−1)": {"r²SCAN": -0.5, "HSE06": -0.48, "DD-PBE0": -0.84, "HISS": -0.87, "HSE06, relaxed": -0.5}, "(−1/−2)": {"r²SCAN": -0.53, "HSE06": -0.93, "DD-PBE0": -1.31, "HISS": -1.49, "HSE06, relaxed": -0.96}}, "those_levels_over_the_valence_edge_eV": {"(0/−2)": {"r²SCAN": 0.78, "HSE06": 1.68, "DD-PBE0": 2.15, "HISS": 2.14, "HSE06, relaxed": 1.71}, "(0/−1)": {"r²SCAN": 0.79, "HSE06": 1.9, "DD-PBE0": 2.38, "HISS": 2.46, "HSE06, relaxed": 1.94}, "(−1/−2)": {"r²SCAN": 0.77, "HSE06": 1.46, "DD-PBE0": 1.92, "HISS": 1.83, "HSE06, relaxed": 1.48}}, "correlation_energy_U,_the_second_electron's_level_less_the_first's_eV": {"r²SCAN": -0.03, "HSE06": -0.45, "DD-PBE0": -0.47, "HISS": -0.63, "HSE06, relaxed": -0.46}, "stablest_of_these_charges_at_the_conduction_edge,_before_any_hop": {"r²SCAN": "−2", "HSE06": "−2", "DD-PBE0": "−2", "HISS": "−2", "HSE06, relaxed": "−2"}, "those_methods_agree_on_it": true, "repeats": [{"method": "r²SCAN in VASP 6.6.1, with its usual PAW potentials (In_d, Ga_d, Zn and O), at 600 eV and at the same k-point and structures. Where a filled level lies within 0.5 eV of the conduction edge, the lower of a singlet and a triplet is taken. A charged cell's PBEsol start warns of BRMIX, as it begins from neutral atoms. The gases, the alignment, the gap and the edge are VASP's own, the last two from a run at Γ alone.", "cell's_gap_eV": 1.27, "formation_energy_by_charge_eV": {"0": 0.76, "−2": -0.26}, "level_(0/−2)_from_the_conduction_edge_eV": -0.51}], "note_on_the_runs": "A run of rough relaxations has up to four, with the time of all and the steps of the longest.", "run_times": ["rough r²SCAN relaxations of a search, in our DFT code, 35 runs (161 to 162 atoms): 75 to 2,080 s each on 4 vCPUs (AMD EPYC, Intel Xeon).", "relaxations with a learned potential, and not DFT, 2 runs (162 atoms): 6 s each on one shared H100.", "r²SCAN relaxation and single point, in our DFT code, 3 runs (162 atoms): 221 to 467 s each on 8 vCPUs (Intel Xeon).", "single points in HSE06, DD-PBE0, HISS, with the search for lower states, in our DFT code, 3 runs (162 atoms): 40 to 111 s each on one H100.", "HSE06 relaxation and single point, in our DFT code, 4 runs (162 atoms): 38 to 72 s each on one H100.", "r²SCAN force constants by finite differences, in our DFT code, 3 runs (161 to 162 atoms): 168 to 412 s each on 8 vCPUs (AMD EPYC).", "the molecule O₂ in each method, in our DFT code (2 atoms): 48 s on one H200.", "rough r²SCAN relaxations of a search, in our DFT code (161 atoms): 39 s on 8 vCPUs (AMD EPYC).", "r²SCAN relaxation and single point, in our DFT code (161 atoms): 12 s on one H200.", "single points in HSE06, DD-PBE0, HISS, with the search for lower states, in our DFT code (161 atoms): 44 s on one H200.", "HSE06 relaxation and single point, in our DFT code (161 atoms): 20 s on one H200.", "single points in r²SCAN, HSE06, DD-PBE0, HISS, with the search for lower states, in our DFT code (161 atoms): 153 s on one H200.", "single points in HSE06, with the search for lower states, in our DFT code (161 atoms): 38 s on one H200."]}